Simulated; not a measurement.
{"formula": "C8H20N6O4S2", "space_group": "P-1", "property": "electric field gradients and quadrupole couplings", "method": {"name": "r²SCAN+rVV10", "program": "dft", "known_error": "In our tests on 74 crystals, 83 quadrupole couplings of various elements lay typically 10% from the measured ones, and within 25% four times in five, though small ones can be far off."}, "notes": ["The gradients are for atoms at rest. Vzz is the tensor's principal value of largest size. A coupling is the size of eQVzz/h, for the isotope's tabulated quadrupole moment Q (Stone, IAEA, INDC(NDS)-0833, 2021). A site's number counts its element's sites in the structure's order.", "Our tests had no ²H, and no ¹⁴N in a molecule. Where water or a CH₃, NH₃ or NH₄ group turns, a measured coupling is an average, and can be far smaller.", "The remaining notes are on the crystal's structure and ground state.", "In a crystal of molecules, the gap in r²SCAN+rVV10 was typically 35 to 45% narrower than by G₀W₀ in our tests."], "structure": {"cell": {"a": 6.21, "b": 6.51, "c": 9.199, "alpha": 80.92, "beta": 80.06, "gamma": 75.84}, "sites": [["C", "2i", 0.105, 0.4054, 0.4903], ["C", "2i", 0.2337, 0.0227, 0.1167], ["C", "2i", 0.3195, 0.8996, 0.7161], ["C", "2i", 0.379, 0.6918, 0.8149], ["H", "2i", 0.0546, 0.6381, 0.8596], ["H", "2i", 0.1583, 0.9983, 0.7571], ["H", "2i", 0.177, 0.7887, 0.5623], ["H", "2i", 0.22, 0.5033, 0.7227], ["H", "2i", 0.2491, 0.4194, 0.9014], ["H", "2i", 0.2633, 1.0084, 0.4956], ["H", "2i", 0.3823, 0.7258, 0.9266], ["H", "2i", 0.4477, 0.9892, 0.7128], ["H", "2i", 0.4556, 0.7701, 0.5143], ["H", "2i", 0.4557, 0.3994, 0.2254], ["O", "2i", 0.0926, 0.2614, 0.418], ["O", "2i", 0.2733, 0.41, 0.5475], ["N", "2i", 0.2113, 0.1921, 0.0458], ["N", "2i", 0.2158, 0.5548, 0.8248], ["N", "2i", 0.3074, 0.864, 0.5618], ["S", "2i", 0.2586, 0.7918, 0.2177]], "relaxed_in": "r²SCAN+rVV10", "starting_structure": "a measured one from the Crystallography Open Database"}, "values": {"sites": {"C1": {"Vzz_1e21_V_per_m2": 3.81, "asymmetry": 0.22}, "C2": {"Vzz_1e21_V_per_m2": -3.39, "asymmetry": 0.09}, "C3": {"Vzz_1e21_V_per_m2": 3.81, "asymmetry": 0.34}, "C4": {"Vzz_1e21_V_per_m2": 3.77, "asymmetry": 0.35}, "H1": {"Vzz_1e21_V_per_m2": 2.61, "asymmetry": 0.05, "isotope": "2H", "quadrupole_coupling_size_MHz": 0.181, "highest_NQR_line_MHz": 0.138}, "H2": {"Vzz_1e21_V_per_m2": 2.6, "asymmetry": 0.06, "isotope": "2H", "quadrupole_coupling_size_MHz": 0.18, "highest_NQR_line_MHz": 0.138}, "H3": {"Vzz_1e21_V_per_m2": 2.37, "asymmetry": 0.06, "isotope": "2H", "quadrupole_coupling_size_MHz": 0.164, "highest_NQR_line_MHz": 0.126}, "H4": {"Vzz_1e21_V_per_m2": 2.43, "asymmetry": 0.06, "isotope": "2H", "quadrupole_coupling_size_MHz": 0.168, "highest_NQR_line_MHz": 0.128}, "H5": {"Vzz_1e21_V_per_m2": 2.49, "asymmetry": 0.03, "isotope": "2H", "quadrupole_coupling_size_MHz": 0.172, "highest_NQR_line_MHz": 0.13}, "H6": {"Vzz_1e21_V_per_m2": 2.52, "asymmetry": 0.02, "isotope": "2H", "quadrupole_coupling_size_MHz": 0.174, "highest_NQR_line_MHz": 0.132}, "H7": {"Vzz_1e21_V_per_m2": 2.63, "asymmetry": 0.06, "isotope": "2H", "quadrupole_coupling_size_MHz": 0.182, "highest_NQR_line_MHz": 0.139}, "H8": {"Vzz_1e21_V_per_m2": 2.64, "asymmetry": 0.09, "isotope": "2H", "quadrupole_coupling_size_MHz": 0.182, "highest_NQR_line_MHz": 0.141}, "H9": {"Vzz_1e21_V_per_m2": 2.47, "asymmetry": 0.03, "isotope": "2H", "quadrupole_coupling_size_MHz": 0.171, "highest_NQR_line_MHz": 0.13}, "H10": {"Vzz_1e21_V_per_m2": 2.73, "asymmetry": 0.06, "isotope": "2H", "quadrupole_coupling_size_MHz": 0.189, "highest_NQR_line_MHz": 0.144}, "O1": {"Vzz_1e21_V_per_m2": -12.1, "asymmetry": 0.48, "isotope": "17O", "quadrupole_coupling_size_MHz": 7.5, "highest_NQR_line_MHz": 2.16}, "O2": {"Vzz_1e21_V_per_m2": -12.4, "asymmetry": 0.48, "isotope": "17O", "quadrupole_coupling_size_MHz": 7.65, "highest_NQR_line_MHz": 2.2}, "N1": {"Vzz_1e21_V_per_m2": -4.08, "asymmetry": 0.06, "Vzz_axis": "towards a neighbouring C", "isotope": "14N", "quadrupole_coupling_size_MHz": 2.02, "highest_NQR_line_MHz": 1.54}, "N2": {"Vzz_1e21_V_per_m2": 2.53, "asymmetry": 0.23, "Vzz_axis": "towards a neighbouring C", "isotope": "14N", "quadrupole_coupling_size_MHz": 1.25, "highest_NQR_line_MHz": 1.01}, "N3": {"Vzz_1e21_V_per_m2": 2.4, "asymmetry": 0.31, "Vzz_axis": "towards a neighbouring C", "isotope": "14N", "quadrupole_coupling_size_MHz": 1.19, "highest_NQR_line_MHz": 0.984}, "S": {"Vzz_1e21_V_per_m2": 21.4, "asymmetry": 0.02, "isotope": "33S", "quadrupole_coupling_size_MHz": 35.9, "highest_NQR_line_MHz": 17.9}}}, "ground_state": {"method": "r²SCAN+rVV10", "program": "dft", "energy_above_hull_meV_per_atom": 114, "magnetic_order": "none"}, "notes_on_the_results": {"notes": ["By Löwdin's projections, N1's p orbital along the axis of Vzz holds 1.44 electrons, and the two across it 1.24 each on average; N2's p orbital along the axis of Vzz holds 1.27 electrons, and the two across it 1.42 each on average; N3's p orbital along the axis of Vzz holds 1.27 electrons, and the two across it 1.42 each on average. These counts move charge from anions to cations, so they compare only between sites with like neighbours, and to about 0.03 electron. In our tests an imbalance of under 0.2 electron followed the gradient poorly.", "The remaining notes are on the crystal's structure and ground state.", "Its volume ends 6% smaller than in the measured structure from which it began. The calculation leaves out thermal and zero-point expansion."]}, "run_times": {"this_property": ["r²SCAN+rVV10 single point with electric field gradients (40 atoms, 108 k-points): 15 s on 16 vCPUs (AMD EPYC).", "r²SCAN+rVV10 single point (40 atoms, 108 k-points): 21 s on 16 vCPUs (AMD EPYC).", "Together these used 9.6 vCPU-minutes."]}}